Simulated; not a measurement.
{"material": "amorphous Sn₅₄Al₂₄Zn₂₂ oxide", "family": "amorphous oxide semiconductors", "design": {"base": "Sn", "second": "Al", "second_percent": 24, "third": "Zn", "third_percent": 22, "fourth": null, "fourth_percent": 0}, "nominal_atomic_percent": {"Al": 9.02, "O": 62.41, "Sn": 20.3, "Zn": 8.27}, "method": "One cell of this glass, which learned potentials quenched from the melt and DFT then relaxed. One cell's values scatter about the glass's. Springs kept the hot anions from pairing. So fast a quench leaves more disorder than a real glass has, and the composition may really crystallise or unmix. VASP then calculated the cells in r²SCAN+rVV10 at one k-point, without spin. A cell counts as relaxed if no force is over 0.15 eV/Å. A learned potential proposes how the ions follow a strain or a field, and directions in which it slides are pinned. That can leave one cell's modulus a fifth too high. The moduli are Voigt's averages, an upper bound. Neighbours are counted within 1.32 times the cation's usual distance to its three nearest anions, and their means are over the cations. The mean bond length averages each kind of bond's median. The formation energy is from the elements' crystals and molecules, whose runs had their own cutoff and k-meshes, with no correction. The electrons' responses are plain r²SCAN's. ε∞ is from our DFT code, by perturbation theory on a 3×3×3 mesh, with the cells as VASP had relaxed them. The ions' part of κ is VASP's, with Born charges from a finite field at one k-point. The spectrum is VASP's, of independent electrons on a 3×3×3 mesh, with the empty bands raised by HSE06's shift. Tauc's line is fitted where α is 30,000 to 200,000 per cm, and no gap is given where it ends well below the cells' lowest transitions. The index is at 633 nm, from our DFT code's ε∞, with that spectrum's dispersion.", "check_against_measurements": {"summary": "Against measurements on dense films and bulk glasses of oxides and oxynitrides, this method's mean error, and its root-mean-square error in a change, were: density 1% low and 5% (45 cases); Young's modulus 18% low and 21% (29 cases); index 1% high and 3% (34 cases); dielectric constant κ 3% low and 37% (76 cases); Tauc gap 13% low and 23% (31 cases, and 1 with no value). Over amorphous materials of all sorts, they were 1% high and 2% for 50 bond lengths, and 1% high and 13% for 53 coordination numbers. No formation energy or thermal conductivity was compared. Those cases had ε∞ from VASP's finite field at one k-point, so the index and κ with our DFT code's ε∞ haven't been compared with measurements.", "properties": {"density": {"bar": "met", "least_change_taken_as_resolved": "12%"}, "Young's modulus": {"bar": "missed, with an error in a change of 21% (23% among films), against a bar of 11% and 64% for predicting no change", "least_change_taken_as_resolved": "26%"}, "refractive index": {"bar": "missed, with an error in a change of 4.1% among films, against a bar of 3.5% and 19% for predicting no change", "least_change_taken_as_resolved": "7%"}, "dielectric constant κ": {"bar": "missed, with an error in a change of 37% (45% among films), against a bar of 15% and 90% for predicting no change", "least_change_taken_as_resolved": "57%"}, "mean bond length": {"bar": "missed, with an error in a change of 2.7% among films, against a bar of 2% and 22% for predicting no change", "least_change_taken_as_resolved": "4%"}, "mean coordination number": {"bar": "missed, with an error in a change of 13% (15% among films), against a bar of 10% and 69% for predicting no change", "least_change_taken_as_resolved": "17%"}}}, "atoms_in_the_cell": {"Al": 8, "O": 60, "Sn": 20, "Zn": 8}, "density_g_per_cm3": 6.016, "youngs_modulus_gpa": 128.795, "mean_coordination": 5.528, "mean_bond_length_angstrom": 2.024, "formation_energy_ev_per_atom": -2.033, "static_dielectric_constant": 16.992, "refractive_index": 2.062, "tauc_gap_ev": 2.645, "bulk_modulus_gpa": 126.287, "shear_modulus_gpa": 48.418, "electronic_dielectric_constant": 4.066, "hse06_gap_between_levels_at_gamma_ev": 2.157, "failures": [], "structure_from_the_learned_potential": {"cubic_cell_side_angstrom": 10.396, "positions_angstrom": {"Al": [[8.759, 6.925, 0.318], [5.324, 3.764, 8.218], [4.201, 3.012, 5.179], [4.053, 0.195, 4.539], [2.947, 0.242, 1.647], [6.785, 1.552, 6.751], [0.121, 1.835, 2.2], [8.905, 9.766, 2.52]], "O": [[7.746, 5.565, 1.288], [9.566, 0.823, 3.517], [8.419, 8.409, 1.438], [5.638, 9.876, 5.063], [6.853, 10.206, 9.914], [1.19, 1.23, 8.6], [10.146, 5.723, 3.865], [7.43, 3.34, 3.257], [1.9, 3.98, 9.453], [9.283, 6.355, 6.888], [4.793, 7.364, 5.505], [3.165, 9.384, 5.903], [0.852, 3.38, 6.715], [6.637, 4.937, 7.263], [5.335, 5.061, 9.443], [4.633, 1.727, 3.735], [8.433, 1.302, 6.194], [7.386, 6.262, 4.435], [3.54, 1.437, 5.888], [4.524, 8.838, 0.56], [6.793, 8.002, 7.148], [9.541, 5.699, 9.544], [1.595, 9.044, 8.275], [2.576, 6.792, 3.42], [6.014, 2.687, 5.709], [4.367, 1.099, 0.934], [1.603, 6.359, 8.436], [3.28, 9.807, 3.126], [0.766, 7.982, 5.613], [4.141, 2.63, 9.237], [2.049, 9.813, 0.373], [1.865, 1.707, 1.677], [8.353, 8.804, 4.289], [6.481, 2.399, 8.3], [6.159, 0.109, 7.505], [7.152, 0.242, 2.246], [4.335, 7.553, 8.25], [4.665, 3.573, 1.734], [8.786, 3.946, 5.602], [9.406, 9.233, 6.968], [1.904, 5.653, 5.904], [9.601, 3.062, 1.129], [9.817, 8.251, 9.551], [0.171, 9.056, 3.08], [4.967, 4.533, 4.42], [10.344, 3.213, 3.417], [10.186, 6.256, 1.453], [2.089, 4.514, 1.514], [9.098, 0.58, 8.862], [3.88, 10.189, 8.514], [6.702, 2.421, 0.457], [9.139, 3.109, 8.628], [7.109, 7.4, 9.922], [2.207, 7.175, 0.514], [2.629, 3.651, 4.25], [4.025, 3.957, 6.966], [0.746, 0.754, 5.967], [9.749, 0.538, 1.005], [5.79, 8.243, 2.706], [4.592, 6.155, 1.797]], "Sn": [[0.159, 7.654, 7.628], [0.321, 10.039, 9.8], [10.008, 1.83, 7.358], [2.383, 0.382, 7.174], [1.054, 5.629, 10.372], [6.136, 6.571, 8.396], [4.965, 8.971, 6.842], [3.096, 8.389, 9.633], [2.266, 4.632, 7.57], [6.514, 8.917, 1.009], [10.123, 9.642, 5.045], [5.341, 1.009, 9.424], [6.445, 8.049, 4.5], [0.782, 4.305, 4.89], [3.074, 3.018, 0.534], [6.843, 4.491, 5.172], [8.496, 1.998, 10.205], [5.985, 1.978, 2.312], [9.069, 4.63, 2.396], [3.557, 5.002, 2.981]], "Zn": [[8.674, 2.274, 4.469], [5.912, 5.121, 0.95], [8.824, 4.821, 7.867], [2.724, 7.399, 5.276], [7.847, 9.436, 8.148], [3.863, 7.907, 2.299], [0.814, 7.296, 2.775], [9.15, 6.869, 5.066]]}}, "structure_relaxed_by_dft": {"cubic_cell_side_angstrom": 10.398, "positions_angstrom": {"Al": [[8.766, 6.929, 0.32], [5.319, 3.763, 8.215], [4.204, 3.004, 5.179], [4.057, 0.195, 4.537], [2.946, 0.246, 1.648], [6.777, 1.546, 6.752], [0.123, 1.834, 2.209], [8.914, 9.778, 2.513]], "O": [[7.749, 5.566, 1.288], [9.57, 0.825, 3.523], [8.426, 8.416, 1.435], [5.642, 9.882, 5.063], [6.855, 10.209, 9.912], [1.193, 1.234, 8.605], [10.151, 5.714, 3.866], [7.436, 3.343, 3.261], [1.885, 3.969, 9.453], [9.286, 6.353, 6.892], [4.802, 7.367, 5.491], [3.167, 9.38, 5.906], [0.854, 3.375, 6.706], [6.625, 4.938, 7.262], [5.319, 5.063, 9.44], [4.638, 1.726, 3.736], [8.428, 1.301, 6.204], [7.388, 6.267, 4.432], [3.536, 1.431, 5.887], [4.532, 8.835, 0.549], [6.796, 7.998, 7.15], [9.542, 5.699, 9.544], [1.593, 9.046, 8.27], [2.571, 6.787, 3.416], [6.005, 2.687, 5.716], [4.372, 1.091, 0.939], [1.6, 6.358, 8.434], [3.275, 9.813, 3.129], [0.753, 7.981, 5.61], [4.138, 2.633, 9.244], [2.048, 9.813, 0.375], [1.864, 1.709, 1.669], [8.353, 8.816, 4.288], [6.477, 2.396, 8.304], [6.142, 0.107, 7.508], [7.164, 0.252, 2.237], [4.339, 7.555, 8.251], [4.664, 3.57, 1.729], [8.773, 3.949, 5.624], [9.408, 9.24, 6.976], [1.904, 5.657, 5.905], [9.604, 3.064, 1.138], [9.83, 8.241, 9.562], [0.173, 9.066, 3.082], [4.967, 4.533, 4.424], [10.353, 3.206, 3.426], [10.188, 6.259, 1.452], [2.098, 4.519, 1.517], [9.102, 0.584, 8.869], [3.871, 10.191, 8.521], [6.707, 2.437, 0.462], [9.144, 3.11, 8.64], [7.112, 7.396, 9.929], [2.221, 7.167, 0.499], [2.641, 3.645, 4.251], [4.015, 3.944, 6.968], [0.741, 0.746, 5.971], [9.759, 0.543, 1.013], [5.784, 8.267, 2.707], [4.617, 6.16, 1.809]], "Sn": [[0.157, 7.654, 7.63], [0.318, 10.039, 9.802], [10.009, 1.833, 7.362], [2.379, 0.375, 7.175], [1.054, 5.63, 10.374], [6.138, 6.573, 8.402], [4.967, 8.965, 6.838], [3.097, 8.398, 9.629], [2.257, 4.63, 7.572], [6.519, 8.92, 1.007], [10.112, 9.645, 5.048], [5.332, 1.004, 9.427], [6.454, 8.056, 4.495], [0.803, 4.304, 4.879], [3.071, 3.02, 0.535], [6.842, 4.495, 5.172], [8.499, 2.002, 10.213], [5.993, 1.982, 2.313], [9.075, 4.635, 2.4], [3.569, 5.005, 2.98]], "Zn": [[8.68, 2.278, 4.477], [5.92, 5.109, 0.943], [8.811, 4.812, 7.857], [2.718, 7.406, 5.268], [7.84, 9.443, 8.149], [3.857, 7.905, 2.293], [0.81, 7.308, 2.778], [9.16, 6.865, 5.067]]}}, "run_times": ["r²SCAN response to a field in our DFT code, 4 runs (96 to 101 atoms): 24 to 40 s each on one H100."]}